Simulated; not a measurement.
{"formula": "CaScZn4", "space_group": "F-43m", "property": "plasma frequency and Fermi velocity", "method": {"name": "r²SCAN", "program": "The DFT code and BoltzTraP2 26.3.1", "known_error": "In our tests on 28 metals, its plasma frequencies missed the measured ones by 13% in the median and were mostly too high, most of all in the magnets Fe and FeSn, at 1.7 and 2.6 times the measured."}, "notes": ["BoltzTraP2 interpolated the bands from 455 irreducible k-points. The sums over the Fermi surface are at 300 K, without spin–orbit coupling. The plasma frequency is Drude's, unscreened. All electrons are taken to have one mean free path λ, which isn't calculated. Correlations that make electrons heavier are left out."], "structure": {"cell": {"a": 7.541}, "sites": [["Ca", "4a", 0, 0, 0], ["Sc", "4c", 0.25, 0.25, 0.25], ["Zn", "16e", 0.624, 0.624, 0.624]], "relaxed_in": "r²SCAN", "starting_structure": "a calculated one from the Alexandria database"}, "values": {"plasma_frequency_eV": 4.85, "rms_fermi_velocity_1e5_m_per_s": 6.06, "resistivity_times_mean_free_path_1e-16_ohm_m2": 13.0}, "ground_state": {"method": "r²SCAN", "program": "dft", "energy_above_hull_meV_per_atom": 62, "magnetic_order": "none"}, "notes_on_the_results": {"notes": ["On their own k-mesh, these sums have 0.44 states per eV and atom at the Fermi level."]}, "run_times": {"this_property": ["r²SCAN single point with band energies, 6 runs (6 atoms, 432 k-points): from 16 s (bands at 35 k-points) to 53 s (bands at 320 k-points) on 4 vCPUs (Intel Xeon), summing to 3.2 min.", "r²SCAN single point with band energies (6 atoms, 432 k-points, bands at 455 k-points): 8 s on 16 vCPUs (AMD EPYC).", "BoltzTraP2, band interpolation and Boltzmann transport, 4 runs (6 atoms, 6 bands): from 8 s (35 irreducible k-points) to 15 s (455 irreducible k-points) on 4 vCPUs (AMD EPYC), summing to 46 s.", "Together these used 18 vCPU-minutes."]}}